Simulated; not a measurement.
{"series": "Substitutes for P, and its vacancy, at the perfect screw dislocation (glide set) in GaP", "what_changes": "the defect", "about": "These values are gathered from the members' own records, and the series may have further members that aren't given here. A pair of members is compared in the methods that have both. The methods disagree on it if two put it in opposite orders, each by more than any stated margin, and it's otherwise too close to tell if one is within that margin. Signs are counted likewise. A percentage is null where the mean size is within the margin. Agreement between methods doesn't show that they're right.", "quantities": [{"quantity": "the binding energy at the best place found, with the Fermi level at mid-gap unless a note says otherwise, in eV (positive for attraction)", "methods_and_checks": ["Plane-wave PAW DFT, on periodic arrays of dislocations 1 to 4 nm apart. r²SCAN relaxed the structures, and the other methods are single points. This kind of calculation missed its small check against measurements. In Si, r²SCAN binds neutral O 44% and neutral B 90% more strongly than measured, and neutral Au 53% more weakly, though measurements average over sites. A weaker check of sites, mostly against images of nitride alloys, passed with 9 of 10: in eight cases in GaN, AlN and diamond (four from one experiment) r²SCAN puts the solute on the observed side of the core, as its size alone would, and in GaN it picks the dislocation that gathers more Al, but not the one that gathers more Mg. Binding energies in other hosts, and the charge levels, are unchecked."], "members": [{"member": "vacancy", "note": "Its charge is −1 at the core and +1 in the perfect crystal.", "r²SCAN": 2.41, "HSE06": 2.22, "dielectric-dependent r²SCAN hybrid": 2.4}, {"member": "C", "note": "Its charge is −1 at the core and −1 in the perfect crystal.", "r²SCAN": 0.24, "HSE06": 0.24, "dielectric-dependent r²SCAN hybrid": 0.26}, {"member": "N", "r²SCAN": 0.38, "HSE06": 0.38, "dielectric-dependent r²SCAN hybrid": 0.4}, {"member": "O", "note": "Its charge is −1 at the core and +1 in the perfect crystal.", "r²SCAN": 2.23, "HSE06": 2.02, "dielectric-dependent r²SCAN hybrid": 2.22}, {"member": "Si", "note": "Its charge is −1 at the core and −1 in the perfect crystal.", "r²SCAN": 0.73, "HSE06": 0.76, "dielectric-dependent r²SCAN hybrid": 0.76}, {"member": "S", "note": "Its charge is −1 at the core and +1 in the perfect crystal.", "r²SCAN": 0.75, "HSE06": 0.52, "dielectric-dependent r²SCAN hybrid": 0.71}, {"member": "Ga", "note": "Its charge is 0 at the core and −1 in the perfect crystal.", "r²SCAN": 1.49, "HSE06": 1.75, "dielectric-dependent r²SCAN hybrid": 1.58}, {"member": "Ge", "note": "Its charge is −1 at the core and −1 in the perfect crystal.", "r²SCAN": 0.7, "HSE06": 0.73, "dielectric-dependent r²SCAN hybrid": 0.72}, {"member": "As", "r²SCAN": 0.1, "HSE06": 0.1, "dielectric-dependent r²SCAN hybrid": 0.1}, {"member": "Se", "note": "Its charge is +1 at the core and +1 in the perfect crystal.", "r²SCAN": 0.31, "HSE06": 0.31, "dielectric-dependent r²SCAN hybrid": 0.32}, {"member": "In", "note": "Its charge is 0 at the core and −1 in the perfect crystal. The guest has left its site and is bonded to P, as when it changes places with a neighbour, both at the core and in the perfect crystal.", "r²SCAN": 1.95, "HSE06": 2.18, "dielectric-dependent r²SCAN hybrid": 2.03}, {"member": "Sb", "r²SCAN": 0.46, "HSE06": 0.46, "dielectric-dependent r²SCAN hybrid": 0.47}, {"member": "Te", "note": "Its charge is +1 at the core and +1 in the perfect crystal.", "r²SCAN": 0.44, "HSE06": 0.44, "dielectric-dependent r²SCAN hybrid": 0.45}, {"member": "Bi", "r²SCAN": 0.62, "HSE06": 0.6, "dielectric-dependent r²SCAN hybrid": 0.62}], "agreement": {"margin": 0.03, "all methods": {"on_each_member's_sign": {"agree": 14, "disagree": 0}, "on_each_pair's_order": {"agree": 85, "disagree": 3, "too_close_to_tell": 3}}, "HSE06 against r²SCAN": {"on_each_member's_sign": {"agree": 14, "disagree": 0}, "on_each_pair's_order": {"agree": 85, "disagree": 3, "too_close_to_tell": 3}, "mean_difference": -0.00714, "mean_absolute_difference_as_percent_of_the_mean_size": 9.4, "mean_absolute_difference_in_changes_between_members_as_percent_of_their_mean_size": 17.6}, "dielectric-dependent r²SCAN hybrid against r²SCAN": {"on_each_member's_sign": {"agree": 14, "disagree": 0}, "on_each_pair's_order": {"agree": 87, "disagree": 0, "too_close_to_tell": 4}, "mean_difference": 0.0164, "mean_absolute_difference_as_percent_of_the_mean_size": 2.7, "mean_absolute_difference_in_changes_between_members_as_percent_of_their_mean_size": 4.3}}}]}